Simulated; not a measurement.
{"formula": "Sr3P4", "space_group": "Fdd2", "property": "surface energy and band edges", "of": {"face": "(0 1 0)", "termination": "SrP, with SrP2 at 1.38 Å beneath it as cut"}, "method": {"name": "r²SCAN+rVV10 on a slab, with HSE06 for the band edges that are marked so", "program": "dft", "known_error": "In our tests on ten faces, ionisation energies were on average 0.4 eV off in HSE06 and 0.8 in r²SCAN, and up to 1.1 and 1.7 too low (MgO), and seven faces' affinities 0.3 and 0.4 eV off on average, and up to 0.9 and 1.2; the surface energy is untested."}, "notes": ["The band edges are the crystal's own, and leave out the face's states in the gap.", "The cut breaks 19.2 Sr–P (3.11 to 3.26 Å) bonds per nm², for the two new faces together.", "The slab is bare and stoichiometric. A learned potential (PET-OMat) chose its cut and starting positions, from which r²SCAN+rVV10 relaxed it, with its middle held. A reconstruction may have been missed."], "caution": "The crystal's structure or ground state is in some doubt; see the notes after the results.", "values": {"surface_energy_J_per_m2": 0.73, "ionisation_energy_eV": 3.52, "electron_affinity_eV": 2.44, "ionisation_energy_hse06_eV": 3.69, "electron_affinity_hse06_eV": 2.2, "gap_at_face_eV": 0.96, "filled_surface_states_above_valence_top_eV": 0.12, "tensile_surface_stress_averaged_over_directions_N_per_m": 0.9, "outer_atoms_move_out_from_slab_middle_A": {"P": -0.01, "Sr": -0.06}}, "structure": {"cell": {"a": 14.26, "b": 17.33, "c": 5.833}, "sites": [["Sr", "8a", 0, 0, 0], ["Sr", "16b", 0.0022, 0.1684, 0.5048], ["P", "16b", 0.0808, 0.4988, 1.002], ["P", "16b", 0.0915, 0.1726, 0.9948]], "relaxed_in": "r²SCAN+rVV10", "starting_structure": "a measured one from the Crystallography Open Database", "slab": {"atoms": 42, "thickness_A": 26.0, "surface_cell": {"a": 5.83, "b": 7.7, "gamma": 112.2}}}, "ground_state": {"method": "r²SCAN+rVV10", "program": "dft", "energy_above_hull_meV_per_atom": 0, "magnetic_order": "none"}, "notes_on_the_results": {"notes": ["The remaining notes are on the crystal's structure and ground state.", "At its size, the gap in r²SCAN+rVV10 is typically 20 to 40% too narrow, by our tests, and can be under half the real one."]}, "run_times": {"this_property": ["The learned potential PET-OMat, first guess at the structure, which DFT may not use (14 atoms): 16 s on 4 vCPUs (AMD EPYC).", "The learned potential PET-OMat, screening and relaxations of candidate slabs, 4 runs (at most 128 atoms): from 32 s (1 face) to 6.2 min (16 faces) on 16 vCPUs (AMD EPYC), summing to 10 min.", "r²SCAN+rVV10 relaxation in a fixed cell, 8 runs (cell with vacuum): from 19 s (28 atoms, 6 k-points, 6 steps) to 9.2 min (84 atoms, 14 k-points, 12 steps) on 16 vCPUs (AMD EPYC), summing to 18 min.", "r²SCAN+rVV10 single point, 16 runs: from 9 s (14 atoms, 54 k-points) to 5.3 min (84 atoms, 32 k-points, cell with vacuum) on 16 vCPUs (AMD EPYC), summing to 24 min.", "r²SCAN+rVV10 single point, 4 runs: from 21 s (14 atoms, 36 k-points) to 35 s (28 atoms, 6 k-points, cell with vacuum) on 4 vCPUs (AMD EPYC), summing to 1.9 min.", "r²SCAN+rVV10 single point with band energies, 3 runs (cell with vacuum): from 95 s (42 atoms, 12 k-points, bands at 29 k-points) to 5.5 min (84 atoms, 30 k-points, bands at 13 k-points) on 16 vCPUs (AMD EPYC), summing to 9.0 min.", "r²SCAN+rVV10 single point with band energies, 2 runs (14 atoms, bands at 1 k-point): 16 s (24 k-points) and 24 s (75 k-points) on 4 vCPUs (AMD EPYC).", "HSE06 single point with band energies (14 atoms, 75 k-points, bands at 4 k-points): 57 s on 16 vCPUs (AMD EPYC).", "HSE06 single point, 2 runs (28 atoms, 6 k-points, cell with vacuum): 4.2 to 5.9 min each on 16 vCPUs (AMD EPYC).", "HSE06 single point (56 atoms, 4 k-points, cell with vacuum): 30 min on 32 vCPUs (AMD EPYC).", "Together these used 35 vCPU-hours.", "These runs were for 6 cuts of its faces together."]}}